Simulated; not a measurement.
{"formula": "SrPtSeO6", "space_group": "P312", "property": "orbital make-up of the electronic states", "method": {"name": "r²SCAN, with Löwdin's projections of the states", "program": "our DFT code", "known_error": "In our tests on 61 crystals, our DFT code and VASP agreed within 0.05 eV on a centre and 1 point on a share nine times in ten, but another choice of orbitals often changes a share by 10 to 60% of itself, and typically moves a centre by 0.1 eV, or by 0.3 for an early metal's d and 0.7 for a metal's p."}, "notes": ["Our DFT code projects the states on free atoms' orbitals, made orthogonal by Löwdin's method, and our own script averages over energy, so counts and shares are approximate.", "A shell's centre is the mean energy of the middle 80% of its filled states, over all its element's atoms, and its marks are the means around their 10% and 90% points. Its count includes its share of the bonds, so a formally empty shell has one too.", "What a shell has below the lowest energy that is counted, as in the 2s bands of N, O and F, is left out, so its count can be short.", "Energies are from the valence-band top, and states are counted down to −12 eV. A shell may have gaps between its marks, so its centre is a mean and needn't be a level. Weight in a distant band can pull a mark far out, and the centre too.", "The shares of the highest filled and the lowest empty state are means over any states that are degenerate with them. Those within 0.3 eV can differ, since a flatter band nearby can outweigh that state.", "The rest of the states lies in shells that aren't named, such as most elements' outer s, or in no orbital, as between the atoms. Most metals' empty p shells aren't projected on, so their neighbours' counts and shares take in part of that weight.", "The empty d shell of Sr is projected on for the shares, and not for the counts.", "The d shell of Sr is wide enough to take in part of the neighbours' states, so its weight in the filled states can be too high.", "These states are calculated without spin–orbit coupling, which would split Pt 5d and Se 4p.", "The remaining notes are on the crystal's structure and ground state.", "In our tests on compounds of Rh, Ir, Pd, Pt or Au with oxygen or a halogen, the gap in r²SCAN was typically 30 to 50% narrower than HSE06's, which may itself be too wide.", "With spin–orbit coupling a gap in r²SCAN is usually too narrow, so it needn't be nearer the real one than the gap without."], "values": {"filled_shells": {"Pt 5d": {"electrons_per_atom": 7.6, "centre_eV": -3.55, "lower_mark_eV": -6.9, "upper_mark_eV": -0.3}, "Se 4p": {"electrons_per_atom": 1.4, "centre_eV": -6.92, "lower_mark_eV": -7.8, "upper_mark_eV": -3.7}, "O 2p": {"electrons_per_atom": 4.9, "centre_eV": -3.39, "lower_mark_eV": -6.9, "upper_mark_eV": -0.9}}, "shares_within_0.3_eV_of_the_valence_band_top_percent": {"O 2p": 62, "Pt 5d": 35, "Sr 4d": 1, "Se 4p": 1, "the rest": 2}, "shares_within_0.3_eV_of_the_conduction_band_bottom_percent": {"O 2p": 40, "Pt 5d": 39, "Se 4p": 3, "Sr 4d": 2, "the rest": 16}, "shares_of_the_highest_filled_state_percent": {"O 2p": 62, "Pt 5d": 36, "Se 4p": 1, "the rest": 1}, "shares_of_the_lowest_empty_state_percent": {"O 2p": 37, "Pt 5d": 37, "Sr 4d": 5, "Se 4p": 3, "the rest": 19}}, "structure": {"cell": {"a": 5.064, "c": 5.388}, "sites": [["Sr", "1a", 0, 0, 0], ["Pt", "1d", "1/3", "2/3", 0.5], ["Se", "1f", "2/3", "1/3", 0.5], ["O", "6l", 0.3828, 0.0269, 0.6921]], "relaxed_in": "r²SCAN", "starting_structure": "a calculated one from the Alexandria database"}, "ground_state": {"method": "r²SCAN", "program": "our DFT code", "energy_above_hull_meV_per_atom": 94, "magnetic_order": "none"}, "run_times": {"this_property": ["Our DFT code, r²SCAN single point with density of states, 2 runs (9 atoms, 180 k-points, 1,859-point k-mesh for the density of states): 13 to 16 s each on 16 vCPUs (AMD EPYC).", "Of these, the runs added for the analysis of the shells (methods run: r²SCAN) used 4.3 vCPU-minutes.", "Of these, the runs added for the analysis of the band edges (methods run: r²SCAN) used 3.5 vCPU-minutes.", "A calculation may also rest on runs that weren't added for it."]}}